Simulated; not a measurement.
{"subject": "Diffusion of one Ag adatom on Ru(0001) under 3% of biaxial tension", "series": ["Adatoms on Ru(0001) under 3% of biaxial tension, in which the adatom changes", "Ag adatoms on Ru(0001), under strain, in which the biaxial strain changes"], "substrate": "The cell has Ru₆₄ and one adatom, in 11.11 × 11.11 Å at 60°, and is 21.9 Å high. It was cut from the hcp crystal (a = 2.697 Å in r²SCAN+rVV10, and r²SCAN+rVV10's c/a of 1.577), with close-packed rows along x, and its lowest 32 atoms are held. The clean slab was relaxed in each semilocal method, also from one random shake, which found nothing lower by over 0.02 eV. No other reconstruction was tried, whatever the real face does.", "method": {"r²SCAN+rVV10": "Plane-wave PAW in the DFT code, with a cutoff of 450 eV (the middle of a smooth one), 3 × 3 k-points centred on Γ, Gaussian smearing of 0.15 eV extrapolated to zero, and a dipole correction. Sites and saddles were run without spin, unless a test of each found a lower magnetic state. Each site and saddle is converged to 0.03 eV/Å on DFT's own forces, and each saddle's DFT curvature along its path is negative or nearly zero, unless a doubt says otherwise. Forces had an SCF tolerance of 1e-6 eV an atom, which is looser than the default. Each energy had the default, and the program's search for lower electronic states.", "PBEsol": "Converged in the same way at its own lattice constant (-0.2%), with a cutoff of 420 eV. Its points began at r²SCAN+rVV10's, and it had no search of its own for other sites or paths.", "RPBE": "Converged in the same way at its own lattice constant (+1.4%), with a cutoff of 420 eV. Its points began at r²SCAN+rVV10's, and it had no search of its own for other sites or paths.", "search": "The learned potential PET-MAD-S v1.6.0, corrected to this case's 10 r²SCAN+rVV10 points, proposed the structures. From 6 unlike places it found 2 sites and traced 1 path between sites, and 4 exchanges with one surface atom, of which DFT followed the lowest if it came within about 0.6 eV of the hops. Every energy here is DFT's, but which sites a saddle joins, and the stability of each point in other directions, rest on that corrected potential. An exchange that DFT didn't follow can still end far below the adatom's lowest site.", "left_out": "The energies have no zero-point or thermal part, and no spin–orbit coupling. The cell is neutral, and the surface has no defects but those named."}, "known_errors": ["No measurement on a strained, capped, alloyed or partly covered metal was compared. Against 87 measured barriers on flat faces, mostly of metals, r²SCAN+rVV10's median error is 26% (0.08 eV), more often too high than too low, which misses our mark of 20%. Between cases that share an adatom or a substrate and differ by over 0.1 eV, it has the right order in 169 of 186 pairs, with a mean error of 47% of the mean difference. The measurements have errors too, and those of different laboratories sometimes differ severalfold. On the 67 that all three have, the median errors are 25% in r²SCAN+rVV10, 26% in PBEsol and 19% in RPBE.", "Against 26 measured adsorption energies of metal atoms, nearly all on metals, r²SCAN+rVV10's median error is 26% (0.53 eV; always guessing the measured median gives 15%), and it binds too strongly in 21. That misses our mark of 10%.", "A harder search from other starts, begun on another potential, was made for 24 random cases of this sort. It changed none of 31 barriers by over 0.03 eV, and 2 more had a value in only one of the searches. Rearranged structures are only met by chance, and it met one over 0.1 eV below the usual search's lowest in 1 of those cases. In one its lowest site was 1.6 eV (20%) higher.", "In 15 random cases on flat metals, two more layers with a finer k-mesh and more vacuum changed barriers by a mean of 0.01 eV (2% of their mean size) and at most 0.03 eV, and adsorption energies by a mean of 0.04 eV (1% or less of their mean size) and at most 0.14 eV. In 1 case the larger cell gave no barrier. In one more the two cells' lowest sites were unlike structures, 2.8 eV apart.", "In 11 random cases on flat metals, a wider cell changed barriers by a mean of 0.01 eV (3% of their mean size) and at most 0.07 eV, and adsorption energies by a mean of 0.04 eV (1% of their mean size) and at most 0.11 eV. In one more the two cells' lowest sites were unlike structures, 1.1 eV apart."], "meanings": "An adsorption energy is from the clean slab and the free atom, and is negative where the atom binds. A barrier for hopping is the highest saddle on the lowest route that was found from the adatom's lowest site to a copy of it, less that site's energy. A structure counts as rearranged, and not as a site, if an atom of the slab has left its place, or if the adatom lies over 2 Å below where it would touch the slab from above (by covalent radii).", "energies_eV": {"barrier for hopping, in the easiest direction": {"r²SCAN+rVV10": 0.079, "PBEsol": 0.085, "RPBE": 0.06}, "adsorption energy": {"r²SCAN+rVV10": -3.028, "PBEsol": -2.979, "RPBE": -2.16}}, "agreement_between_methods": ["The barrier for hopping spans 0.025 eV among these 3 methods, or 33% of their mean size.", "The adsorption energy spans 0.868 eV among these 3 methods, or 32% of their mean size.", "They agree on the sign of each energy that more than one of them gives."], "rates_per_second": {"about": "At 25, 100, 250 and 400 °C, for crossing one copy of that saddle from the site that its barrier counts from, by transition-state theory with no tunnelling or recrossing. Every method takes r²SCAN+rVV10's prefactors, which treat the adatom alone, on a held slab, as a quantum harmonic oscillator. The prefactors haven't been checked against measurements, and an error of 0.1 eV in a barrier changes a rate 49-fold at 25 °C and 5.6-fold at 400 °C.", "hopping, in the easiest direction": {"prefactor": "1.2e12, 1.2e12, 1.2e12, 1.2e12 (from vibrations of 1.6, 1.6 and 4.1 THz at the site, and 2.1 and 4.1 THz across the saddle)", "note": "The barrier is under 3 kT from 25 °C in RPBE, and from 100 °C in r²SCAN+rVV10 and PBEsol. The motion is then no longer by separate hops, and the rate is only a scale.", "r²SCAN+rVV10": "5.6e10, 1.0e11, 2.1e11, 3.1e11", "PBEsol": "4.4e10, 8.6e10, 1.8e11, 2.8e11", "RPBE": "1.2e11, 1.9e11, 3.2e11, 4.3e11", "fastest_over_slowest": "2.6, 2.2, 1.7, 1.5"}}, "routes_in_r²SCAN+rVV10": {"barrier for hopping, in the easiest direction": "Routes of this height span the whole plane. On the corrected potential one of them has 2 moves, of 1.6 and 1.6 Å, and advances by (-2.8, 0.0) Å."}, "sites_and_saddles_in_r²SCAN+rVV10": {"lowest site": {"place": "an hcp hollow (above an atom of the second layer)", "nearest_neighbours_A": "3 Ru at 2.73", "height_over_the_clean_slab's_outermost_atom_A": 2.18, "most_displaced_atom_of_the_slab": "Ru, by 0.03 Å", "adatom's_Bader_charge_e": 0.0, "adatom's_Hirshfeld_moment_muB": 0.0, "change_in_the_work_function_eV": -0.36, "atoms_around_the_adatom_A": "Ag 0.00 0.00 0.00; Ru 1.42 -0.82 -2.19; Ru 0.00 1.64 -2.19; Ru -1.42 -0.82 -2.19; Ru 2.78 1.60 -2.18; Ru 0.00 -3.21 -2.18; Ru -2.78 1.60 -2.18; Ru 0.00 0.00 -4.19"}, "saddle of the hop": {"energy_over_the_lowest_site_eV": 0.079, "place": "a bridge", "nearest_neighbours_A": "2 Ru at 2.66", "height_over_the_clean_slab's_outermost_atom_A": 2.22, "most_displaced_atom_of_the_slab": "Ru, by 0.05 Å", "adatom's_Bader_charge_e": 0.01, "adatom's_Hirshfeld_moment_muB": 0.0, "change_in_the_work_function_eV": -0.38, "adatom's_rough_share_of_the_motion_along_the_path": 1.0, "atoms_around_the_adatom_A": "Ag 0.00 0.00 0.00; Ru -0.69 -1.26 -2.24; Ru 0.74 1.23 -2.24; Ru -2.04 1.18 -2.20; Ru 2.08 -1.20 -2.20; Ru -3.45 -1.22 -2.22; Ru -0.67 3.60 -2.22; Ru 0.72 -0.42 -4.23; Ru 0.72 -3.63 -2.22; Ru 3.51 1.19 -2.22"}, "other site 1": {"energy_over_the_lowest_site_eV": 0.014, "place": "an fcc hollow (above no atom of the second layer)", "nearest_neighbours_A": "3 Ru at 2.74", "height_over_the_clean_slab's_outermost_atom_A": 2.2, "most_displaced_atom_of_the_slab": "Ru, by 0.02 Å", "adatom's_Bader_charge_e": 0.01, "adatom's_Hirshfeld_moment_muB": 0.0, "change_in_the_work_function_eV": -0.37, "atoms_around_the_adatom_A": "Ag 0.00 0.00 0.00; Ru 1.41 0.81 -2.21; Ru 0.00 -1.63 -2.21; Ru -1.41 0.81 -2.21; Ru 2.77 -1.60 -2.20; Ru 0.00 3.20 -2.20; Ru -2.77 -1.60 -2.20"}}, "clean_surface": {"work_function_eV": {"r²SCAN+rVV10": 4.99, "PBEsol": 5.04, "RPBE": 4.7}, "top_layer's_d_band_centre_from_the_Fermi_level_eV": {"r²SCAN+rVV10": {"Ru": -1.47}}}, "free_atom": {"moment_muB": {"r²SCAN+rVV10": 1.0, "PBEsol": 1.0, "RPBE": 1.0}}, "run_times": ["r²SCAN+rVV10 relaxation of a bulk metal in the DFT code (2 atoms): 12 s on 8 vCPUs (AMD EPYC).", "r²SCAN+rVV10 relaxation of a clean slab (64 atoms): 934 s on 16 vCPUs (AMD EPYC).", "search for sites and paths on the learned potential PET-MAD-S v1.6.0 (65 atoms): 140 s on 8 vCPUs (Intel Xeon).", "r²SCAN+rVV10 single points that steer the search in the DFT code, 2 runs (65 atoms): 46 to 158 s each on 16 vCPUs (Intel Xeon).", "search for sites and paths on the learned potential PET-MAD-S v1.6.0, corrected to the DFT points so far, 2 runs (65 atoms): 204 to 232 s each on 8 vCPUs (AMD EPYC).", "r²SCAN+rVV10 points that settle a minimum, and its search for lower states, in the DFT code, 2 runs (65 atoms): 1,212 to 1,638 s each on 16 vCPUs (AMD EPYC, Intel Xeon).", "r²SCAN+rVV10 points that settle a saddle, and its search for lower states, in the DFT code (65 atoms): 896 s on 16 vCPUs (AMD EPYC).", "r²SCAN+rVV10 single point of a clean slab, with the search for lower states, in the DFT code (64 atoms): 1,175 s on 16 vCPUs (AMD EPYC).", "r²SCAN+rVV10 states of a free atom in the DFT code (1 atoms): 28 s on 8 vCPUs (AMD EPYC).", "r²SCAN+rVV10 single points for the adatom's vibrations in the DFT code, 2 runs (65 atoms): 254 to 618 s each on 16 vCPUs (Intel Xeon).", "PBEsol relaxation of a bulk metal in the DFT code (2 atoms): 8 s on 8 vCPUs (AMD EPYC).", "PBEsol relaxation of a clean slab, 2 runs (64 atoms): 25 to 280 s each on 16 vCPUs (AMD EPYC).", "PBEsol single point of a clean slab, with the search for lower states, in the DFT code (64 atoms): 391 s on 16 vCPUs (AMD EPYC).", "PBEsol states of a free atom in the DFT code (1 atoms): 9 s on 8 vCPUs (AMD EPYC).", "PBEsol points that settle a minimum, and its search for lower states, in the DFT code, 2 runs (65 atoms): 233 to 263 s each on 16 vCPUs (AMD EPYC, Intel Xeon).", "PBEsol points that settle a saddle, and its search for lower states, in the DFT code (65 atoms): 368 s on 16 vCPUs (AMD EPYC).", "RPBE relaxation of a bulk metal in the DFT code (2 atoms): 8 s on 8 vCPUs (AMD EPYC).", "RPBE relaxation of a clean slab, 2 runs (64 atoms): 18 to 343 s each on 16 vCPUs (AMD EPYC).", "RPBE single point of a clean slab, with the search for lower states, in the DFT code (64 atoms): 341 s on 16 vCPUs (AMD EPYC).", "RPBE states of a free atom in the DFT code (1 atoms): 10 s on 8 vCPUs (AMD EPYC).", "RPBE points that settle a minimum, and its search for lower states, in the DFT code, 2 runs (65 atoms): 243 to 311 s each on 16 vCPUs (AMD EPYC).", "RPBE points that settle a saddle, and its search for lower states, in the DFT code (65 atoms): 361 s on 16 vCPUs (Intel Xeon)."]}